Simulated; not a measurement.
{"material": "amorphous Ta₅₆Hf₁₇Al₁₅Zr₁₂ oxide", "family": "optical oxide films and glasses", "design": {"base": "Ta", "second": "Zr", "second_percent": 12, "third": "Hf", "third_percent": 17, "fourth": "Al", "fourth_percent": 15}, "nominal_atomic_percent": {"Al": 4.68, "Hf": 5.3, "O": 68.8, "Ta": 17.47, "Zr": 3.74}, "method": "The learned potential PET-MAD-S 1.6 cooled 6 melts of about 99 atoms (starting temperature 4000 to 4500 K) at 89 to 99 K/ps, with its pressure corrected to DFT's, to 45% of their starting temperature, and then to 300 K in a few ps. r²SCAN+rVV10 then relaxed each glass's atoms and volume at 0 K. Springs kept the hot anions from pairing. So fast a quench leaves more disorder than a real glass has, and the composition may really crystallise or unmix. VASP then calculated the cells in r²SCAN+rVV10 at one k-point, without spin. A cell counts as relaxed if no force is over 0.15 eV/Å. A learned potential proposes how the ions follow a strain or a field, and directions in which it slides are pinned. That can leave one cell's modulus a fifth too high. The moduli are Voigt's averages, an upper bound. Neighbours are counted within 1.32 times the cation's usual distance to its three nearest anions, and their means are over the cations. The mean bond length averages each kind of bond's median. The formation energy is from the elements' crystals and molecules, whose runs had their own cutoff and k-meshes, with no correction. The electrons' responses are plain r²SCAN's. The spectrum is of independent electrons on a finer mesh, with the empty bands raised by HSE06's shift. Tauc's line is fitted where α is 30,000 to 200,000 per cm, and no gap is given where it ends well below the cells' lowest transitions. The index is at 633 nm, from ε∞ in a finite field, with that spectrum's dispersion.", "check_against_measurements": {"summary": "Against measurements on dense films and bulk glasses of oxides and oxynitrides, this method's mean error, and its root-mean-square error in a change, were: density 1% low and 5% (45 cases); Young's modulus 18% low and 21% (29 cases); index 1% high and 3% (34 cases); dielectric constant κ 3% low and 37% (76 cases); Tauc gap 13% low and 23% (31 cases, and 1 with no value). Over amorphous materials of all sorts, they were 1% high and 2% for 50 bond lengths, and 1% high and 13% for 53 coordination numbers. No formation energy or thermal conductivity was compared.", "properties": {"density": {"bar": "met", "least_change_taken_as_resolved": "12%"}, "Young's modulus": {"bar": "missed, with an error in a change of 21% (23% among films), against a bar of 11% and 64% for predicting no change", "least_change_taken_as_resolved": "26%"}, "refractive index": {"bar": "missed, with an error in a change of 4.1% among films, against a bar of 3.5% and 19% for predicting no change", "least_change_taken_as_resolved": "7%"}, "dielectric constant κ": {"bar": "missed, with an error in a change of 37% (45% among films), against a bar of 15% and 90% for predicting no change", "least_change_taken_as_resolved": "57%"}, "Tauc gap": {"bar": "missed, with an error in a change of 23%, against a bar of 9% and 39% for predicting no change", "least_change_taken_as_resolved": "26%"}, "mean bond length": {"bar": "missed, with an error in a change of 2.7% among films, against a bar of 2% and 22% for predicting no change", "least_change_taken_as_resolved": "4%"}, "mean coordination number": {"bar": "missed, with an error in a change of 13% (15% among films), against a bar of 10% and 69% for predicting no change", "least_change_taken_as_resolved": "17%"}}}, "density_g_per_cm3": {"mean": 7.237, "standard_error": 0.13, "cells": 6}, "youngs_modulus_gpa": {"mean": 111.867, "standard_error": 8.401, "cells": 6}, "refractive_index": {"mean": 2.048, "standard_error": 0.029, "cells": 4}, "static_dielectric_constant": {"mean": 15.979, "standard_error": 1.231, "cells": 4}, "tauc_gap_ev": {"mean": 4.844, "standard_error": 0.04, "cells": 4}, "mean_coordination": {"mean": 5.726, "standard_error": 0.097, "cells": 6}, "mean_bond_length_angstrom": {"mean": 1.995, "standard_error": 0.006, "cells": 6}, "formation_energy_ev_per_atom": {"mean": -3.228, "standard_error": 0.004, "cells": 6}, "reuss_lower_bound_on_youngs_modulus_gpa": 99.428, "neighbours": {"Al": {"O": {"number": 4.679, "median_distance_angstrom": 1.811}}, "Hf": {"O": {"number": 6.344, "median_distance_angstrom": 2.105}}, "O": {"Al": {"number": 0.32, "median_distance_angstrom": 1.811}, "Hf": {"number": 0.495, "median_distance_angstrom": 2.105}, "Ta": {"number": 1.444, "median_distance_angstrom": 1.969}, "Zr": {"number": 0.339, "median_distance_angstrom": 2.121}}, "Ta": {"O": {"number": 5.692, "median_distance_angstrom": 1.969}}, "Zr": {"O": {"number": 6.318, "median_distance_angstrom": 2.121}}}, "spectrum": {"note": "Near and below the gap it includes the defect states that so fast a quench leaves.", "photon_energy_ev": [3.8, 4.3, 4.8, 5.3, 5.8, 6.3, 6.8, 7.3, 7.8], "epsilon_2": [0.0, 0.005, 0.04, 0.406, 1.705, 3.294, 4.432, 4.935, 4.888]}, "notes_on_the_results": {"remarks": ["HSE06's highest filled and lowest empty levels at Γ, which may be a defect's, lie 4.85, 4.75, 4.22, 4.89 eV apart in the cells. It puts the six levels on each side of the gap 1.08 eV further apart, on average, than r²SCAN does.", "Tauc's line is fitted to the cells' mean r²SCAN spectrum of independent electrons, raised by that much, where α is 30,000 to 200,000 cm⁻¹. α first reaches 10,000 cm⁻¹ at 5.00 eV and 100,000 cm⁻¹ at 5.55 eV.", "The cells' own indices are 2.023, 2.111, 1.980, 2.076, and those cells' mean density is 7.174 g/cm³."]}, "run_times": ["melt and quench on the learned potential PET-MAD-S 1.6 (with VASP's single points, to correct its pressure), 6 runs (99 to 100 atoms): 4,722 to 6,425 s each on 4 vCPUs (AMD EPYC, Intel Xeon).", "r²SCAN+rVV10 relaxation in VASP, 6 runs (99 to 100 atoms): 613 to 1,842 s each on 16 vCPUs (AMD EPYC, Intel Xeon).", "r²SCAN response to a field in VASP, 4 runs (99 to 100 atoms): 1,066 to 3,986 s each on 16 vCPUs (AMD EPYC, Intel Xeon).", "r²SCAN+rVV10 force constants in VASP, 4 runs (99 to 100 atoms): 483 to 1,973 s each on 16 vCPUs (AMD EPYC, Intel Xeon).", "r²SCAN+rVV10 elastic constants in VASP, 6 runs (99 to 100 atoms): 756 to 1,313 s each on 16 vCPUs (AMD EPYC, Intel Xeon).", "HSE06 levels in VASP, 4 runs (99 to 100 atoms): 138 to 279 s each on 16 vCPUs (AMD EPYC, Intel Xeon).", "r²SCAN optical spectrum in VASP, 4 runs (99 to 100 atoms): 566 to 899 s each on 16 vCPUs (AMD EPYC, Intel Xeon)."]}